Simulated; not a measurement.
{"property": "core-level binding energies and their shifts (XPS)", "surface": "hydroxylated wurtzite ZnO(0001), with 5.6 bridging OH per nm²", "species": "HCl (hydrogen chloride), after a reaction on the surface. It is split into Cl (bonded to the surface's Zn) and H (bonded to the surface's O). Within the adsorbate 1 Cl–H bond opened. Within the slab 5 Zn–O bonds opened and 2 Zn–O bonds formed.", "structure_from": "r²SCAN+rVV10 in our DFT code relaxed it, after a search with a learned potential. That search was for the whole adsorbate and met this product on the way, so other products may lie lower, and the barrier to it wasn't calculated. In that functional it lies at -2.40 eV from the clean slab and the free adsorbate.", "series": ["Core levels of the products of the adsorption of the hydrides of Si, P, S and Cl on hydroxylated wurtzite ZnO(0001), with 5.6 bridging OH per nm², changing the element", "Core levels of the products of the adsorption of the hydrogen halides on hydroxylated wurtzite ZnO(0001), with 5.6 bridging OH per nm², changing the halogen", "Core levels of the products of the adsorption of chlorinating gases on hydroxylated wurtzite ZnO(0001), with 5.6 bridging OH per nm², changing the gas", "Core levels of the products of the adsorption of HCl on hydroxylated (0001) faces of semiconductors, changing the compound", "Core levels of the products of the adsorption of HCl on hydroxylated crystalline oxides, changing the oxide"], "slab": "The slab was cut from the bulk crystal, with 4 bilayers, of which the lowest 2 are held. It has one OH for every two top Zn, at places that were sought with the learned potential PET-MAD and ranked in r²SCAN+rVV10. Its back has H on half of the O, which fills its bands. Here its cell has 13 H, 54 O, 48 Zn and Cl in all, on 1.08 nm², which makes 0.92 of the added species per nm². The slab is undoped, so the field of the crystal's spontaneous polarisation isn't screened by carriers.", "definition": "A binding energy is the energy that takes one electron out of that atom's core shell, with the other electrons relaxed and the nuclei held, as in the main line of an X-ray photoelectron spectrum (XPS). It counts from the clean face's vacuum level, with the substrate's own lines held where they are on the clean face, as spectra are aligned in practice. A measured spectrum counts from the sample's Fermi level, and so lies several eV lower, so it's the distances between the lines here, the substrate's included, that compare with one. A shift is this line less the other, so that a positive one is a higher binding energy. Its initial-state part is the change in the depth of the shell's Kohn–Sham level without a hole, and its final-state part is the rest, which is negative where the hole is better screened. Satellites, multiplets and vibrations are left out.", "method": "Plane-wave PAW DFT in VASP 6.6.1, in r²SCAN, HSE06 and PBEsol, all on that one structure, with a cutoff of 450 eV, real-space projectors, Gaussian smearing of 0.05 eV, the Γ point, and the Coulomb kernel cut off across the vacuum. The PAW files are H, O, Zn and Cl_GW. Each energy is the difference of two self-consistent total energies, with and without the hole (ΔSCF). The hole is spherical and has no spin, and the rest of the core is frozen. The runs have no spin. The electron leaves the slab. Our own classical correction turns the thin slab, with a hole in every cell, into a thick solid with one hole. It treats the hole as a charge in a layered dielectric (after Komsa and Pasquarello, Phys. Rev. Lett. 110, 095505, 2013), whose permittivity is the slab's own answer to a field in r²SCAN. With a hole the bands' fillings are held, with few or no empty bands, so VASP's warnings of too few bands and of their order are expected. The energy is minimised until a step gains under 3 meV, or for at most 16 steps (twice, if those still gain over 30), in PBEsol from the ground state's orbitals, and then in each other functional from the last one's. That aims at the state which grows out of the ground state, though where the hole pulls an empty level down, electrons can drift into it. Charges are Bader's, from critic2, and count the hole's own. They're only a rough guide to a shift, since a hole makes its atom's basin swell, and the border between two atoms of one element moves easily. So a species' gain of Bader electrons overstates what the hole draws from the slab, most of all where its atom is bonded to the surface. A bond here is a distance within about 0.4 Å of the sum of two covalent radii.", "scale": "The calculation gives only differences, so each functional is made to match one measured line of each element, which no shift depends on: Cl 2p3/2 at 207.39 eV in HCl gas (as given by Beach, 1985); Zn 2p3/2 at 1021.8 eV from the Fermi level in zinc (as given by the X-Ray Data Booklet), with HSE06 made to match r²SCAN on ZnMe2 gas instead; O 1s at 539.9 eV in H2O gas (as given by Ozaki et al., 2016). ", "known_errors": "Our lab check was on OH, water and small molecules on oxides, half of them on TiO₂. r²SCAN missed 14 measured shifts between two lines of one element in one sample by 0.30 eV on average, or 11% of their mean size (HSE06 by 0.31 eV and PBEsol by 0.29 eV), and by 1.1 at most, and had the right sign in 14 of the 14 of 0.2 eV or more. It missed 4 distances between lines of unlike elements by 0.34 eV on average, or 0.16% (HSE06 by 0.26 eV and PBEsol by 0.53 eV), and by 0.5 at most. That met our own marks. It had no case like this one, with such a species on this sort of substrate, so these values' errors may be larger. The scale of Zn is set in a metallic crystal, and carries over to other materials less well. On such scales r²SCAN's binding energies of gases were off from measurements by -0.1 to +0.1 eV for Sn, -1.2 to -0.3 eV for Ti, -1.1 to -0.3 eV for Cr, +0.3 to +0.4 eV for Fe and +0.2 to +0.9 eV for Co (at most 0.3%), and no other element was tested. A distance between such a line and another element's has that error too, and shifts between like compounds should be surer. On the molecules by which we chose the PAW files, r²SCAN's shifts differed on average from those of all-electron PySCF, whose whole core relaxes, by 0.09 eV for Cl (3%; 7 molecules; 0.03 eV in the final-state part alone), 0.14 eV for Zn (6%; 3 molecules; 0.29 eV in the final-state part alone) and 0.03 eV for O (2%; 8 molecules; 0.05 eV in the final-state part alone). In tests on a few insulators and semiconductors, a line moved by 0.03 eV on average and 0.16 at most with the holes twice as far apart, at the same coverage (21 holes, in PBEsol); by 0.03 eV on average and 0.10 at most with a thicker slab (9 holes, in PBEsol); by 0.01 eV on average and 0.08 at most with a finer k-mesh (15 holes, in PBEsol); by 0.03 eV on average and 0.13 at most with a cutoff of 600 eV and exact projectors (9 holes, in r²SCAN). Between our thin slabs of one compound, the distance of the substrate's own lines from each other varies by up to about 0.4 eV (0.7 in SrTiO₃). No shift of a surface species from a free molecule was checked against measurements, and such a one also has the error of the face's vacuum level. The lines are for this coverage, and include the field of the species in the other cells. In three PBEsol tests outside metals, a quarter of the coverage moved a line by 0.14 to 0.37 eV, or 14 to 27% of the species' change to the vacuum level. A line also depends on its structure: bonds 0.02 Å shorter moved one molecule's Hf 4f by 0.22 eV.", "not_calculated": "The lines of 2 further sorts of atom in or beside the species.", "substrate": {"about": "Its own lines are of a hole on one atom near the clean slab's middle, which is only 5 Å under its outermost atoms, moved by their initial-state shifts to the mean of that element's atoms there.", "doubt": "This polar slab has a field of its own, which tilted the inner levels by about 0.14 eV a bilayer in a PBEsol test of one ending. That lowers the top's lines against the substrate's own by roughly 0.2 eV, which isn't taken out, and can be most of a shift.", "binding_energy_eV": {"Zn 2p3/2": {"r²SCAN": 1024.07, "HSE06": 1024.06, "PBEsol": 1024.09}, "O 1s": {"r²SCAN": 533.28, "HSE06": 533.11, "PBEsol": 533.52}}, "standard_deviation_of_those_atoms'_levels_in_r²SCAN_eV": {"Zn": 0.13, "O": 0.07}, "electronic_permittivity_in_the_slab's_middle_in_r²SCAN": 4.6, "change_of_the_vacuum_level_from_the_clean_face's_in_r²SCAN_eV": 0.77}, "lines": [{"line": "Cl 2p3/2", "atom": "Cl1", "which_is": "Cl, bonded to 2 Zn of the surface", "atoms_like_it_with_itself": 1, "bond_lengths_ang": {"surface Zn": [2.5, 2.54]}, "hydrogen_bonds": ["accepted from O, 2.33 Å from the H"], "height_over_the_clean_face's_outermost_heavy_atom_ang": 0.6, "binding_energy_eV": {"r²SCAN": 201.89, "HSE06": 201.87, "PBEsol": 201.92}, "shifts": [{"from": "free HCl's Cl bonded to H", "eV": {"r²SCAN": -5.5, "HSE06": -5.52, "PBEsol": -5.47}, "initial-state_part_in_r²SCAN_eV": -2.58, "final-state_part_in_r²SCAN_eV": -2.92}], "in_r²SCAN": {"bader_charge_without_and_with_the_hole_e": [-0.71, 0.01], "species'_gain_of_bader_electrons_with_the_hole": 0.28, "correction_for_the_hole's_images_already_included_eV": 2.98}}, {"line": "Zn 2p3/2", "atom": "Zn2", "which_is": "surface Zn bonded to 3 O, and to Cl of the species", "atoms_like_it_with_itself": 2, "bond_lengths_ang": {"O": [1.92, 1.93, 1.95], "species Cl": [2.5]}, "height_over_the_clean_face's_outermost_heavy_atom_ang": -1.4, "binding_energy_eV": {"r²SCAN": 1024.58, "HSE06": 1024.64, "PBEsol": 1024.54}, "shifts": [{"from": "the substrate's own line", "eV": {"r²SCAN": 0.51, "HSE06": 0.58, "PBEsol": 0.45}, "initial-state_part_in_r²SCAN_eV": 0.45, "final-state_part_in_r²SCAN_eV": 0.06}], "in_r²SCAN": {"bader_charge_without_and_with_the_hole_e": [1.24, 1.81], "range_of_the_like_atoms'_initial-state_shifts_from_this_one_eV": [0.0, 0.16], "correction_for_the_hole's_images_already_included_eV": 2.78}}, {"line": "O 1s", "atom": "O3", "which_is": "surface O bonded to 2 H and Zn", "atoms_like_it_with_itself": 1, "bond_lengths_ang": {"H": [0.97, 1.01], "Zn": [2.07]}, "hydrogen_bonds": ["donated to O, 1.62 Å from the H", "donated to Cl, 2.33 Å from the H"], "height_over_the_clean_face's_outermost_heavy_atom_ang": 0.6, "binding_energy_eV": {"r²SCAN": 536.35, "HSE06": 536.35, "PBEsol": 536.25}, "shifts": [{"from": "the substrate's own line", "eV": {"r²SCAN": 3.08, "HSE06": 3.24, "PBEsol": 2.72}, "initial-state_part_in_r²SCAN_eV": 1.27, "final-state_part_in_r²SCAN_eV": 1.81}], "in_r²SCAN": {"bader_charge_without_and_with_the_hole_e": [-1.33, null], "correction_for_the_hole's_images_already_included_eV": 3.0}}, {"line": "O 1s", "atom": "O4", "which_is": "surface O bonded to H and 2 Zn", "atoms_like_it_with_itself": 1, "bond_lengths_ang": {"H": [0.96], "Zn": [2.03, 2.24]}, "hydrogen_bonds": ["accepted from O, 1.62 Å from the H"], "height_over_the_clean_face's_outermost_heavy_atom_ang": 0.3, "binding_energy_eV": {"r²SCAN": 534.73, "HSE06": 534.67, "PBEsol": 534.79}, "shifts": [{"from": "the substrate's own line", "eV": {"r²SCAN": 1.46, "HSE06": 1.56, "PBEsol": 1.27}, "initial-state_part_in_r²SCAN_eV": 0.32, "final-state_part_in_r²SCAN_eV": 1.14}], "in_r²SCAN": {"bader_charge_without_and_with_the_hole_e": [-1.28, -0.82], "correction_for_the_hole's_images_already_included_eV": 2.97}}, {"line": "Zn 2p3/2", "atom": "Zn5", "which_is": "surface Zn bonded to 4 O", "atoms_like_it_with_itself": 2, "bond_lengths_ang": {"O": [1.94, 1.96, 2.0, 2.09]}, "height_over_the_clean_face's_outermost_heavy_atom_ang": -1.3, "binding_energy_eV": {"r²SCAN": 1024.57, "HSE06": 1024.64, "PBEsol": 1024.52}, "shifts": [{"from": "the substrate's own line", "eV": {"r²SCAN": 0.5, "HSE06": 0.58, "PBEsol": 0.43}, "initial-state_part_in_r²SCAN_eV": 0.31, "final-state_part_in_r²SCAN_eV": 0.19}], "in_r²SCAN": {"bader_charge_without_and_with_the_hole_e": [1.28, 1.85], "range_of_the_like_atoms'_initial-state_shifts_from_this_one_eV": [0.0, 0.07], "correction_for_the_hole's_images_already_included_eV": 2.77}}], "agreement_of_the_functionals": {"shifts_whose_sign_they_agree_on": 5, "shifts_whose_sign_they_disagree_on": 0, "their_mean_span": "0.23 eV, or 10% of the shifts' mean size"}, "clean_face's_top_atoms'_binding_energies_in_r²SCAN_eV": ["O bonded to H and 3 Zn, 0.0 Å deep: 534.63", "Zn bonded to 5 O, 1.1 Å deep: 1024.53", "Zn bonded to 4 O, 1.4 Å deep: 1024.38", "O bonded to 4 Zn, 1.7 Å deep: 533.29", "O bonded to 4 Zn, 2.1 Å deep: 533.06"], "structure": {"about": "In Å, with z along the outward normal. The atoms with lines are numbered, and the rest of the species and the slab's nearest atoms follow.", "cell_ang": [[11.174, 0.0, 0.0], [-5.587, 9.677, 0.0], [0.0, 0.0, 22.0]], "atoms": ["Cl1 0.00 0.00 0.00", "Zn2 -1.39 0.46 -2.03", "O3 -1.36 -2.93 -0.04", "O4 0.02 -5.11 -0.33", "Zn5 -4.35 1.99 -1.94", "H 0.38 -5.63 0.39", "H -0.87 -2.15 0.28", "H -0.77 -3.74 0.04", "O -0.50 2.08 -2.58", "O -3.27 0.43 -2.47", "O -6.13 2.27 -2.65", "O -0.61 -1.20 -2.68", "O -3.33 3.65 -2.33", "Zn 1.14 -4.44 -1.89", "Zn -1.64 -2.73 -2.07", "O -5.21 0.63 -0.61", "Zn -1.50 -5.91 -1.77", "Zn 1.21 -1.01 -2.00", "O -0.66 -4.29 -2.66", "H -5.16 0.66 0.35", "Zn -7.11 0.76 -1.78", "Zn -4.55 -1.04 -1.73", "Zn -3.37 0.51 -4.45", "Zn -0.62 -1.10 -4.63", "Zn -0.58 2.15 -4.54", "O -4.29 2.14 -5.08", "O -1.54 0.54 -5.17", "Zn -3.37 3.73 -4.38", "Zn 1.36 2.33 -1.69"]}, "run_times": ["the ground state of a slab in VASP, in PBEsol and then r²SCAN and then HSE06, with its answer to a field (116 atoms): 2,276 s on 16 vCPUs (AMD EPYC).", "a core hole of a slab in VASP, in PBEsol and then r²SCAN and then HSE06, 5 runs (116 atoms): 1,107 to 2,061 s each on 16 vCPUs (AMD EPYC, Intel Xeon)."]}